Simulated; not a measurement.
{"formula": "PbZrO3", "space_group": "Pm-3m", "property": "Bader charges", "method": {"name": "r²SCAN, with Bader's analysis of the density", "program": "our DFT code", "known_error": "In our tests on over 100 crystals, our DFT code's and VASP's mean charges of an element differed by 0.01 e in the median, and by about 0.3 e at most, in perchlorates, where our DFT code's match a calculation with all the electrons."}, "notes": ["A Bader charge is not an oxidation state: in a salt it's usually smaller, and in an alloy it also counts how the atoms share the space.", "Our own script averages the atoms' charges, and gives any maximum of the density on a bond between two like atoms of a non-metal or metalloid to those atoms.", "The values leave out spin–orbit coupling.", "The remaining notes are on the crystal's structure and ground state.", "The gap in r²SCAN is typically 20 to 30% too narrow, by our tests.", "With spin–orbit coupling a gap in r²SCAN is usually too narrow, so it needn't be nearer the real one than the gap without."], "caution": "The crystal's structure or ground state is in some doubt; see the notes after the results.", "values": {"mean_charges_e": {"Pb": 1.4, "Zr": 2.68, "O": -1.36}, "mean_basin_volumes_Å3": {"Pb": 21.3, "Zr": 9.6, "O": 13.7}}, "structure": {"cell": {"a": 4.16}, "sites": [["Pb", "1a", 0, 0, 0], ["Zr", "1b", 0.5, 0.5, 0.5], ["O", "3c", 0, 0.5, 0.5]], "relaxed_in": "r²SCAN", "starting_structure": "a calculated one from the Materials Project"}, "ground_state": {"method": "r²SCAN", "program": "our DFT code", "energy_above_hull_meV_per_atom": 92, "magnetic_order": "none"}, "notes_on_the_results": {"notes": ["The remaining notes are on the crystal's structure and ground state.", "Another structure of this formula, a measured one (COD 2003071) in space group Pbam, lies 58 meV per atom below the crystal."]}, "run_times": {"this_property": ["Our DFT code, r²SCAN single point with Bader charges (5 atoms, 500 k-points): 3 s on 4 vCPUs (AMD EPYC)."]}}